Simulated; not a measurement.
{"formula": "Y2Ru3IrGe4", "space_group": "P-4m2", "property": "Mössbauer parameters", "of": {"nucleus": "99Ru"}, "method": {"name": "r²SCAN", "program": "dft", "known_error": "In our tests its isomer shifts missed 11 measured ones by 0.06 mm/s on average, of a range of 1.9."}, "notes": ["The parameters are for atoms at rest. Velocities are for the γ ray of 89.4 keV. The coupling is eQVzz, for the excited level's tabulated quadrupole moment Q of +231 mb (Stone, IAEA, INDC(NDS)-0833, 2021). A site's number counts its element's sites in the structure's order.", "The isomer shift is against Ru metal, from the density at the nucleus by a straight line that is fitted to the measured shifts of 11 sites. Four of those are complex ions, which we calculated in salts of our own choice. We haven't compared this nucleus's calculated couplings with measured ones.", "Spin–orbit coupling is left out, which can move the gradients at and beside Ir. In our tests it moved some heavy elements' by next to nothing, and Bi's in Bi₂Se₃ by over half."], "values": {"sites": {"Ru1": {"isomer_shift_mm_per_s": -0.45, "quadrupole_coupling_mm_per_s": 0.39, "Vzz_1e21_V_per_m2": 5.05, "asymmetry": 0, "Vzz_axis": "along c"}, "Ru2": {"isomer_shift_mm_per_s": -0.45, "quadrupole_coupling_mm_per_s": 0.39, "Vzz_1e21_V_per_m2": 5.05, "asymmetry": 0, "Vzz_axis": "along c"}, "Ru3": {"isomer_shift_mm_per_s": -0.52, "quadrupole_coupling_mm_per_s": -0.07, "Vzz_1e21_V_per_m2": -0.9, "asymmetry": 0, "Vzz_axis": "along c"}}, "mean_isomer_shift_mm_per_s": -0.47}, "structure": {"cell": {"a": 4.216, "c": 9.902}, "sites": [["Y", "2g", 0, 0.5, 0.2468], ["Ru", "1a", 0, 0, 0], ["Ru", "1b", 0.5, 0.5, 0], ["Ru", "1c", 0.5, 0.5, 0.5], ["Ir", "1d", 0, 0, 0.5], ["Ge", "2g", 0, 0.5, 0.6238], ["Ge", "2g", 0, 0.5, 0.8809]], "relaxed_in": "r²SCAN", "starting_structure": "a guess, made by putting other elements into another crystal's structure, and relaxing or resizing it with learned potentials"}, "ground_state": {"method": "r²SCAN", "program": "dft", "energy_above_hull_meV_per_atom": 0, "magnetic_order": "none"}, "notes_on_the_results": {"notes": ["By Löwdin's projections, Ru1's d orbitals hold 7.54 electrons, and dxy + dx²−y² − (dxz + dyz)/2 − dz² is −0.15, with z along the axis of Vzz; Ru2's d orbitals hold 7.54 electrons, and dxy + dx²−y² − (dxz + dyz)/2 − dz² is −0.16, with z along the axis of Vzz; Ru3's d orbitals hold 7.54 electrons, and dxy + dx²−y² − (dxz + dyz)/2 − dz² is −0.23, with z along the axis of Vzz. These counts move charge from anions to cations, so they compare only between sites with like neighbours, and to about 0.03 electron. A positive imbalance makes Vzz more positive, but uneven p orbitals, which aren't counted, often outweigh it."]}, "run_times": {"this_property": ["r²SCAN single point with electric field gradients, 2 runs (10 atoms): 19 s (1,152 k-points) and 30 s (2,250 k-points) on 16 vCPUs (AMD EPYC).", "r²SCAN single point (10 atoms, 486 k-points): 32 s on 4 vCPUs (AMD EPYC).", "Together these used 15 vCPU-minutes."]}}